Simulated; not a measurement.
{"material": "amorphous Si₇₀B₃₀ oxide", "nominal_atomic_percent": {"B": 10.53, "O": 64.91, "Si": 24.56}, "how_its_cells_were_made": "The learned potential PET-MAD-S 1.6 cooled 6 melts of about 98 atoms (starting temperature 4400 to 4500 K) at 120 K/ps, with its pressure corrected to DFT's, to 45% of their starting temperature, and then to 300 K in a few ps. VASP, in r²SCAN+rVV10 without spin, then relaxed each glass's atoms and volume at 0 K. Springs kept the hot anions from pairing. So fast a quench leaves more disorder than a real glass has, and the composition may really crystallise or unmix.", "cell": "Number 1 of 6. One cell's values scatter about the glass's.", "atoms_in_the_cell": {"B": 10, "O": 63, "Si": 24}, "structure": {"method": "A learned potential's quench, last relaxed in r²SCAN+rVV10 by our DFT code.", "cubic_cell_side_angstrom": 11.245, "positions_angstrom": {"B": [[7.84, 8.28, 7.88], [0.1, 5.17, 7.46], [3.46, 4.68, 4.27], [5.23, 0.31, 6.04], [2.55, 6.19, 5.96], [5.45, 10.88, 2.03], [1.79, 4.7, 9.23], [8.62, 9.0, 0.8], [7.3, 9.4, 9.92], [5.8, 2.15, 4.47]], "O": [[0.68, 2.79, 4.32], [4.75, 5.08, 4.4], [6.55, 0.44, 1.84], [8.77, 11.18, 6.5], [2.02, 2.09, 6.42], [7.73, 9.59, 11.19], [0.73, 5.34, 8.65], [7.87, 5.31, 0.05], [7.53, 7.0, 8.25], [1.14, 8.18, 0.1], [2.97, 5.37, 9.36], [1.63, 7.15, 6.25], [3.6, 8.96, 10.79], [8.8, 1.87, 8.26], [9.0, 6.69, 2.94], [2.06, 1.36, 2.55], [1.62, 3.42, 9.65], [6.18, 10.72, 6.54], [10.63, 1.72, 6.35], [7.84, 8.68, 6.58], [3.54, 5.87, 6.85], [11.24, 6.04, 0.78], [2.47, 5.47, 4.8], [3.14, 3.53, 3.61], [4.19, 2.92, 9.56], [8.34, 9.13, 2.13], [0.34, 4.11, 6.64], [8.03, 4.42, 8.18], [6.59, 5.56, 6.26], [6.12, 3.08, 5.44], [10.55, 6.2, 7.03], [5.94, 9.47, 9.67], [1.42, 9.77, 9.38], [11.19, 8.05, 2.47], [8.15, 9.17, 8.88], [6.47, 6.3, 1.89], [6.75, 2.8, 9.72], [9.8, 4.11, 1.61], [5.51, 5.3, 8.54], [1.67, 10.74, 6.96], [4.1, 0.5, 6.75], [5.37, 4.7, 11.2], [4.29, 7.59, 8.72], [7.67, 2.86, 1.24], [6.89, 7.76, 3.91], [11.18, 8.8, 7.34], [4.18, 0.03, 1.74], [1.89, 10.59, 0.69], [5.91, 2.56, 3.17], [7.64, 10.19, 4.4], [10.69, 11.2, 8.32], [9.21, 3.34, 10.36], [5.78, 7.22, 10.87], [11.2, 5.59, 3.39], [10.57, 7.73, 4.97], [7.32, 5.01, 3.94], [2.7, 1.69, 0.1], [5.25, 2.27, 0.59], [9.71, 8.3, 0.33], [5.4, 0.91, 4.8], [5.7, 9.65, 2.58], [1.13, 3.79, 1.91], [2.53, 1.09, 8.79]], "Si": [[11.1, 7.66, 0.89], [4.06, 6.04, 8.37], [1.75, 2.85, 3.1], [10.47, 7.04, 3.52], [0.05, 7.5, 6.39], [6.37, 2.04, 1.72], [2.6, 0.79, 7.2], [7.14, 9.22, 3.22], [7.43, 6.42, 3.18], [7.62, 10.19, 6.0], [2.74, 0.6, 1.28], [4.88, 8.31, 10.05], [8.64, 3.93, 0.51], [6.18, 4.65, 5.01], [6.37, 5.9, 0.35], [0.59, 2.69, 5.93], [0.61, 10.1, 8.03], [2.75, 2.27, 9.86], [6.94, 5.56, 7.81], [2.03, 9.41, 10.84], [8.21, 3.1, 9.1], [5.42, 3.22, 10.54], [9.72, 0.87, 7.38], [11.17, 4.87, 1.92]]}}, "density": {"method": "The volume that VASP's r²SCAN+rVV10 gave after the learned potential's quench.", "known_error": "It was 4% from the measured density (root mean square) in 45 oxide glasses and dense films.", "g_per_cm3": 2.09}, "thermal_conductivity": {"method": "Calculated by the harmonic theory of Allen and Feldman, in r²SCAN+rVV10 without spin, by our plane-wave PAW DFT code. That relaxed the cell's atoms again at its volume, to 0.003 eV/Å, and found its force constants by perturbation theory, at 500 eV and Γ. They were interpolated to 4×4×4 wavevectors, with the long-ranged forces of the Born charges. A mode's diffusivity sums its couplings to the others by the heat flux, and we gave that sum's delta function a Gaussian's standard deviation of 1.7 meV, which is four spacings of the lower half of the modes. The modes have Bose–Einstein statistics, and the structure is frozen at every temperature. Anharmonicity, the long free paths of sound waves, any electrons' heat and a film's interfaces are left out.", "known_error": "It usually reads low, and it failed its check on films. For about 55 bulk oxide glasses at room temperature, it gave a median 0.8 of the measured value, and 0.65 to 1.1 for eight in ten. About a quarter of those were measured as diffusivities, which we multiplied by our own heat capacities. For 19 oxide and nitride films the median was 0.8 too, but that range was 0.5 to 1.6, and it predicted the changes between one laboratory's films no better than assuming none. In–Zn and In–Ga–Zn oxides read 0.45 to 0.75, and no oxide of Hf or Zr could be checked. Other temperatures are nearly unchecked, and the cold values can be much lower still, as Si₃N₄'s was at 100 K.", "at_300_k_w_per_m_k": 0.807, "along_x_y_and_z_at_300_k_w_per_m_k": [0.726, 0.812, 0.883], "by_temperature_w_per_m_k": {"100 K": 0.401, "150 K": 0.556, "200 K": 0.665, "250 K": 0.746, "300 K": 0.807, "400 K": 0.894, "500 K": 0.951, "600 K": 0.989}}, "dielectric_response": {"method": "Perturbation theory in r²SCAN+rVV10 by our DFT code, on a shifted 2×2×2 mesh, with the ions' part from the harmonic modes at Γ. One soft mode can dominate that part in a cell.", "known_error": "These weren't themselves checked against measurements. In 356 oxide cells both constants were a median 2% above those of a method in VASP, whose static constant erred by about 25% against measured oxides. That one was 1.6 to 1.8 times too high for five of nine films with much La or Zr, and only 0.4 to 0.6 of the four highest measured constants, those of Nb₂O₅, SrTa₂O₆, LaLuO₃ and a bismuth borate.", "electronic_dielectric_constant": 2.11, "static_dielectric_constant": 3.62, "mean_born_charges_e": {"B": 2.22, "O": -1.59, "Si": 3.26}}, "run_times": ["r²SCAN+rVV10 relaxation, perturbation theory with a field and Allen–Feldman sums in our DFT code (97 atoms): 361 s on 16 vCPUs (AMD EPYC)."]}